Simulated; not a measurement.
{"formula": "AgFeF5", "space_group": "C2/c", "property": "band gap and magnetic moments under pressure", "method": {"name": "r²SCAN+U (U = 2.5 eV on Fe), from cells of slightly less and more volume with the shape and atoms relaxed, at 0 K", "program": "dft", "known_error": "In our tests of r²SCAN on nine mostly stiff crystals without moments, the gap's dE/d ln V was on average 1.0 eV from the measured one and its dE/dP 7 meV per GPa, though a soft crystal's error per GPa can be many times that, and those tests say nothing of a magnet's slopes."}, "notes": ["The remaining notes are on the crystal's structure and ground state.", "r²SCAN+U can choose the wrong magnetic order, or give one to a crystal that really has none."], "caution": "Some of these results are doubtful; see the notes after them.", "structure": {"cell": {"a": 6.214, "b": 8.904, "c": 7.396, "beta": 100.06}, "sites": [["Ag", "4e", 0, 0.3774, 0.25], ["Fe", "4a", 0, 0, 0], ["F", "4e", 0, 0.9284, 0.25], ["F", "8f", 0.0548, 0.2003, 0.436], ["F", "8f", 0.1877, 0.4685, 0.9343]], "relaxed_in": "r²SCAN+U (U = 2.5 eV on Fe)", "starting_structure": "a calculated one from the Alexandria database"}, "values": {"gap_slope_with_pressure_meV_per_GPa": 41.0, "gap_slope_with_log_volume_eV": -1.12, "least_direct_gap_slope_with_log_volume_eV": 0.01, "log_moment_slope_with_log_volume": 0.02, "hydrostatic_bulk_modulus_GPa": 27.2}, "ground_state": {"method": "r²SCAN+U", "program": "dft", "energy_above_hull_meV_per_atom": 73, "band_gap_eV": 1.07, "magnetic_order": "ferrimagnetic"}, "notes_on_the_results": {"notes": ["With 2% less and more volume (steps of 0.02 in ln V), and the shape and atoms relaxed, in the same magnetic order, the pressure changes by +0.54 and −0.55 GPa, which is a bulk modulus of 27.2 GPa. Each 1% of volume changes a by 0.22%, b by 0.68% and c by 0.25%, and the angles too.", "The r²SCAN+U gap changes by +25 meV when squeezed and by −20 meV when stretched, so dE/d ln V is −1.12 eV and dE/dP is 41.0 meV per GPa.", "The least direct gap changes by 0 meV when squeezed and by 0 meV when stretched, so its dE/d ln V is 0.01 eV and its dE/dP is −0.2 meV per GPa.", "The integral of the spin density's size, which is 0.78 μB per atom, changes by −0.05% when squeezed and by +0.05% when stretched, so d ln m/d ln V is 0.02. The net moment doesn't change.", "A small strain leads to a lower energy, so the structure may be unstable, and these results are for it with its symmetry kept.", "A slope of under 1 eV in the volume is within the method's error, so even its sign is unsure.", "The remaining notes are on the crystal's structure and ground state.", "Another structure of this formula, one built by analogy with a form of AgCoF₅, in space group C2/c too but with its atoms arranged differently, lies 54 meV per atom below the crystal.", "The crystal has moments on Ag, which has no U, and in our tests on such compounds the gap in r²SCAN+U was typically a third of HSE06's."]}, "run_times": {"this_property": ["r²SCAN+U relaxation in a fixed cell, 9 runs (14 atoms, 216 k-points, spin-polarised): from 17 s (1 step) to 38 s (4 steps) on 16 vCPUs (AMD EPYC), summing to 4.3 min.", "r²SCAN+U single point with band energies, 3 runs (14 atoms, 216 k-points, bands at 54 k-points, spin-polarised): 14 to 20 s each on 16 vCPUs (AMD EPYC), summing to 53 s.", "Together these used 83 vCPU-minutes."]}}